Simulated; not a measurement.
{"formula": "KCdZnF6", "space_group": "P312", "property": "electric field gradients and quadrupole couplings", "method": {"name": "r²SCAN", "program": "dft", "known_error": "In our tests on 74 crystals, none a known magnet or with a U, 83 quadrupole couplings lay typically 10% from the measured ones, but small ones can be far off, and in four salts with nearly degenerate d orbitals Fe's Mössbauer splittings were mostly 1.6 to 3 times too large."}, "notes": ["The gradients are for atoms at rest. Vzz is the tensor's principal value of largest size. A coupling is the size of eQVzz/h, for the isotope's tabulated quadrupole moment Q (Stone, IAEA, INDC(NDS)-0833, 2021).", "The gradients are those of the magnetic state, whose order, uneven filling of the orbitals or slight distortion can give a site a gradient or an asymmetry that the structure's symmetry forbids. Where it makes a site's atoms differ, the largest is given. An NQR line leaves out the hyperfine field of that order, which would split it.", "The remaining notes are on the crystal's structure and ground state.", "Without a U, r²SCAN can turn an insulating oxide or halide with moments into a metal.", "r²SCAN can give a metal moments that are too large, or that the real one lacks, and can choose the wrong order."], "caution": "Some of these results are doubtful; see the notes after them.", "values": {"sites": {"K": {"Vzz_1e21_V_per_m2": -0.63, "asymmetry": 0.0, "isotope": "39K", "quadrupole_coupling_size_MHz": 0.926, "highest_NQR_line_MHz": 0.463}, "Cd": {"Vzz_1e21_V_per_m2": 5.87, "asymmetry": 0.0}, "Zn": {"Vzz_1e21_V_per_m2": 0.37, "asymmetry": 0.0, "Vzz_axis": "along c", "isotope": "67Zn", "quadrupole_coupling_size_MHz": 1.1, "highest_NQR_line_MHz": 0.331}, "F": {"Vzz_1e21_V_per_m2": 11.5, "asymmetry": 0.56}}}, "structure": {"cell": {"a": 5.587, "c": 5.516}, "sites": [["K", "1a", 0, 0, 0], ["Cd", "1d", "1/3", "2/3", 0.5], ["Zn", "1f", "2/3", "1/3", 0.5], ["F", "6l", 0.392, 0.0328, 0.7004]], "relaxed_in": "r²SCAN", "starting_structure": "a calculated one from the Alexandria database"}, "ground_state": {"method": "r²SCAN", "program": "dft", "energy_above_hull_meV_per_atom": 78, "magnetic_order": "ferromagnetic", "kind_of_order_is_decided_in_this_method": false}, "notes_on_the_results": {"notes": ["At K, Cd and F, a coarser mesh of k-points may change the gradient by up to a quarter, or by 0.04 × 10²¹ V/m² where it is small.", "The remaining notes are on the crystal's structure and ground state.", "The magnetic order is undecided, since the lowest states are too close to rank with confidence.", "The Zn ions lie on a symmetry axis and, by a rough count from the net moment, may have their d level partly filled. Uniform strains that split it led to no clearly lower state, but no run started from a Jahn–Teller distortion that alternates from ion to ion. So r²SCAN could have missed a gap that needs such a distortion, or an order of the orbitals or charges."]}, "run_times": {"this_property": ["r²SCAN single point with electric field gradients, 2 runs (9 atoms, spin-polarised): 51 s (1,500 k-points) and 72 s (15×15×15 k-mesh) on 16 vCPUs (Intel Xeon)."]}}